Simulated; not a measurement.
{"formula": "Rh2CuSn4", "space_group": "R-3m", "property": "optical response and colour of a metal", "method": {"name": "r²SCAN", "program": "dft", "known_error": "In our tests on 21 metals, its reflectance near 633 nm missed the measured one by 4 percentage points in the median, but by 19 to 28 in copper, TiN and AuAl₂, and in an earlier test by 38 in VN."}, "notes": ["The spectrum is that of independent particles, without local fields or spin–orbit coupling. The free electrons' damping isn't calculated, but taken as 0.1 eV. The transitions between bands are smeared by 0.1 eV, and their lifetimes, which would smooth peaks and dips, are left out.", "A reflectance is a flat surface's at normal incidence, and the colour is that of its mirror reflection in daylight. They and ε are means over polarisations. The film is free-standing and has that mean ε, and the sunlight is AM1.5G. The sphere is far smaller than the wavelength, and a value for a range is a mean over photon energy. The dip is the lowest clear local minimum from 390 to 750 nm, and its place is only rough.", "The lowest plasmon is taken as the first energy at which ε₁ rises through zero with an ε₂ under 2, or under 5 if that zero is sharp. The strongest peak of energy loss can lie far higher. Over 8 eV ε₁ often grazes zero, so the plasmon can be many eV wide, and another zero could have counted. Its energy hasn't been tested against measurement."], "structure": {"cell": {"a": 4.205, "c": 27.419}, "sites": [["Rh", "6c", 0, 0, 0.095], ["Cu", "3a", 0, 0, 0], ["Sn", "6c", 0, 0, 0.1993], ["Sn", "6c", 0, 0, 0.382]], "relaxed_in": "r²SCAN", "starting_structure": "a calculated one from the Open Quantum Materials Database"}, "values": {"unscreened_plasma_energy_of_free_electrons_eV": 5.99, "least_unscreened_plasma_energy_over_polarisations_eV": 4.52, "polarisation_of_plasmon_and_onset": "across c", "lowest_plasmon_eV": 14.78, "interband_onset_eV": null, "reflectance_percent": {"450 nm": 55, "550 nm": 52, "633 nm": 56, "650 nm": 56}, "permittivity_at_633_nm": {"ε1": -2.9, "ε2": 17}, "dip_in_reflectance": {"wavelength_nm": 530, "reflectance_percent": 51}, "interband_ε2": {"0.5 eV": 47, "0.75 eV": 40, "1 eV": 25, "1.25 eV": 18, "1.5 eV": 16, "2 eV": 16, "3 eV": 13, "5 eV": 9.1}, "plasmonic_quality_−ε1/ε2_at_633_nm": 0.17, "colour_CIELAB": {"L*": 78, "a*": 3, "b*": -2, "C*": 3}, "sunlight_absorbed_by_an_opaque_piece_percent": 38, "daylight_through_a_10_nm_film_percent": 27, "width_of_hyperbolic_range_eV": 0.0, "absorption_of_a_small_sphere_in_water_um2_per_um3": {"400 to 700 nm": 15, "700 to 1350 nm": 6.1}, "mean_interband_ε2_from_800_to_2500_nm": 29}, "ground_state": {"method": "r²SCAN", "program": "dft", "energy_above_hull_meV_per_atom": 61, "magnetic_order": "none"}, "notes_on_the_results": {"notes": ["The free electrons' plasma energy is 5.99 eV (6.6 across c and 4.5 along c). The plasmon is given for light polarised across c, where the crystal conducts best. With the transitions between bands, the lowest plasmon lies at 14.78 eV, where that polarisation's ε₁ rises through zero and ε₂, with the free electrons' part, is 0.85.", "For light polarised across c, the ε₂ of the transitions between bands is already over 1 at 0.3 eV, the lowest energy that is looked at, so no onset is given. A clear window, in which it stays under 1 just above the plasmon, is looked for only where the plasmon lies under 5 eV.", "At 633 nm, by axis, ε is −7.9 + 18i across c and 7.1 + 16i along c. Depending on the polarisation, it reflects 62% across c and 45% along c, a contrast of 17 points.", "The absorption of a small sphere of it in water has no strong, clear peak between 0.5 and 5 eV, but rises to 59 μm² per μm³ by 5 eV. The sphere's plasmon needs ε₁ near −3.5 and a small ε₂.", "From 1.37 eV to 4.18 eV, ε₁ is negative for one polarisation and positive for another. But to count as hyperbolic it has to be larger in size than ε₂ in both, and no such range is 0.05 eV wide. Within that stretch it comes nearest at 1.64 eV, where ε is −10 + 19i across c and 6.3 + 12i along c."]}, "run_times": {"this_property": ["r²SCAN single point with independent-particle optics (7 atoms, 400 k-points, 108 bands, k·p interpolation between the k-points): 57 s on 4 vCPUs (AMD EPYC)."]}}